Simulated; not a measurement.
{"formula": "BaSi4O9", "space_group": "P321", "property": "Bader charges", "method": {"name": "r²SCAN, with Bader's analysis of the density", "program": "our DFT code", "known_error": "In our tests on over 100 crystals, our DFT code's and VASP's mean charges of an element differed by 0.01 e in the median, and by about 0.3 e at most, in perchlorates, where our DFT code's match a calculation with all the electrons."}, "notes": ["A Bader charge is not an oxidation state: in a salt it's usually smaller, and in an alloy it also counts how the atoms share the space.", "Our own script averages the atoms' charges, and gives any maximum of the density on a bond between two like atoms of a non-metal or metalloid to those atoms.", "The remaining notes are on the crystal's structure and ground state.", "The measured crystal that matches it was made under high pressure, and may be only metastable at normal pressure.", "A real form can lie above another if it is made at high pressure or temperature. DFT can also misrank two forms, as r²SCAN puts rutile above anatase, and hcp Co above bcc.", "The gap in r²SCAN is typically 20 to 30% too narrow, by our tests."], "structure": {"cell": {"a": 11.266, "c": 4.487}, "sites": [["Ba", "3e", 0.3343, 0, 0], ["Si", "1a", 0, 0, 0], ["Si", "2d", "1/3", "2/3", 0.9032], ["Si", "3f", 0.8188, 0, 0.5], ["Si", "6g", 0.1477, 0.6649, 0.4125], ["O", "3f", 0.5289, 0, 0.5], ["O", "6g", 0.0713, 0.1491, 0.7657], ["O", "6g", 0.1114, 0.7863, 0.33], ["O", "6g", 0.186, 0.6018, 0.1308], ["O", "6g", 0.2586, 0.7406, 0.6759]], "relaxed_in": "r²SCAN", "starting_structure": "a measured one from the Crystallography Open Database"}, "values": {"mean_charges_e": {"Ba": 1.7, "Si": 3.33, "O": -1.67}, "mean_basin_volumes_Å3": {"Ba": 24.6, "Si": 2.7, "O": 14.3}}, "ground_state": {"method": "r²SCAN", "program": "our DFT code", "energy_above_hull_meV_per_atom": 30, "magnetic_order": "none"}, "notes_on_the_results": {"notes": ["The remaining notes are on the crystal's structure and ground state.", "The crystal's relaxation began in space group P3 with 42 atoms in the primitive cell, and ended within 0.03 Å of the higher symmetry of space group P321.", "Another structure of this formula, one from the Materials Project in space group P-6c2, lies 21 meV per atom below the crystal."]}, "run_times": {"this_property": ["Our DFT code, r²SCAN single point with Bader charges (42 atoms, 108 k-points): 21 s on 16 vCPUs (AMD EPYC)."]}}